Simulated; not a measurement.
{"formula": "AgCuHgGeTe4", "space_group": "I-4", "property": "surface energy and work function", "of": {"face": "(1 0 1)", "terminations": ["half a plane of Hg, with Te at 0.82 Å beneath it as cut", "half a plane of Hg, with Te at 0.67 Å beneath it as cut"]}, "method": {"name": "r²SCAN+rVV10 on a slab", "program": "dft", "known_error": "In our r²SCAN tests, work functions were 0.2 eV too low on average and up to 0.7 (37 faces of 16 crystals), and five elements' mean surface energies within 21% of measurement; compounds' are untested."}, "notes": ["The surface stress is rough: in our test on one face of a metal, it went from 0.8 to 1.9 N/m with the mesh and the thickness.", "The cut leaves half of one plane on each side, and a face that ends in a whole plane can have very different values.", "The cut breaks 4.7 Hg–Te (2.85 Å), 2.3 Ag–Te (2.74 Å) and 2.3 Cu–Te (2.54 Å) bonds per nm², for the two new faces together.", "The slab's two sides differ, so its energy and stress are their means, and any pair of numbers is in the order of the terminations.", "The slab is bare and stoichiometric. A learned potential (PET-OMat) chose its cut and starting positions, from which r²SCAN+rVV10 relaxed it, with its middle held. A reconstruction may have been missed, and no other thickness was tried.", "The values leave out spin–orbit coupling.", "The remaining notes are on the crystal's structure and ground state.", "r²SCAN+rVV10 puts Cu's and Ag's filled d levels too high, so such a compound's gap is typically 0.6 to 1.1 eV too narrow, and can close."], "caution": "Some of these results are doubtful; see the notes after them.", "structure": {"cell": {"a": 6.292, "c": 12.058}, "sites": [["Ag", "2a", 0, 0, 0], ["Cu", "2b", 0, 0, 0.5], ["Hg", "2c", 0, 0.5, 0.25], ["Ge", "2d", 0, 0.5, 0.75], ["Te", "8g", 0.2211, 0.2521, 0.6177]], "relaxed_in": "r²SCAN+rVV10", "starting_structure": "a calculated one from the Open Quantum Materials Database", "slab": {"atoms": 48, "thickness_A": 16.7, "surface_cell": {"a": 7.49, "b": 11.63, "gamma": 100.9}}}, "values": {"mean_surface_energy_J_per_m2": 0.42, "work_function_eV": null, "mean_tensile_surface_stress_averaged_over_directions_N_per_m": 0.0, "outer_atoms_move_out_from_slab_middle_A": [{"Hg": -1.29}, {"Hg": -1.21}]}, "ground_state": {"method": "r²SCAN+rVV10", "program": "dft", "energy_above_hull_meV_per_atom": 8, "magnetic_order": "none"}, "notes_on_the_results": {"notes": ["The crystal has next to no gap, but the slab has one of 0.32 eV, and its Fermi level is taken at the middle of that. So its levels are unreliable, and aren't given as values.", "Relaxing forms new Ag–Hg bonds of 3.03 Å.", "It moves Hg atoms by up to 1.4 Å, so the values are of a face that has rearranged, and may no longer end as it was cut.", "Another cut of this face gives 0.5 J/m², as the mean of its two sides."]}, "run_times": {"this_property": ["The learned potential PET-OMat, first guess at the structure, which DFT may not use (8 atoms): 9 s on 4 vCPUs (AMD EPYC).", "The learned potential PET-OMat, screening and relaxations of candidate slabs, 3 runs (at most 112 atoms): from 64 s (1 face) to 5.7 min (14 faces) on 16 vCPUs, summing to 8.6 min.", "r²SCAN+rVV10 relaxation in a fixed cell, 7 runs (cell with vacuum): from 86 s (24 atoms, 25 k-points, 5 steps) to 9.6 min (48 atoms, 18 k-points, 19 steps) on 16 vCPUs, summing to 32 min.", "r²SCAN+rVV10 single point, 11 runs: from 59 s (8 atoms, 891 k-points) to 3.8 min (48 atoms, 45 k-points, cell with vacuum) on 16 vCPUs, summing to 24 min.", "r²SCAN+rVV10 single point (8 atoms, 864 k-points): 2.7 min on 4 vCPUs (AMD EPYC 9R45).", "r²SCAN+rVV10 single point with band energies, 4 runs (cell with vacuum): from 2.6 min (24 atoms, 72 k-points, bands at 20 k-points) to 5.4 min (48 atoms, 40 k-points, bands at 17 k-points) on 16 vCPUs (AMD EPYC), summing to 18 min.", "Together these used 22 vCPU-hours.", "These runs were for 7 cuts of its faces together."]}}